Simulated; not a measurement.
{"formula": "HfTiCu", "space_group": "P4/mmm", "property": "optical response and colour of a metal", "method": {"name": "r²SCAN", "program": "dft", "known_error": "In our tests on 21 metals, its reflectance near 633 nm missed the measured one by 4 percentage points in the median, but by 19 to 28 in copper, TiN and AuAl₂, and in an earlier test by 38 in VN."}, "notes": ["The spectrum is that of independent particles, without local fields or spin–orbit coupling. The free electrons' damping isn't calculated, but taken as 0.1 eV. The transitions between bands are smeared by 0.1 eV, and their lifetimes, which would smooth peaks and dips, are left out.", "A reflectance is a flat surface's at normal incidence, and the colour is that of its mirror reflection in daylight. They and ε are means over polarisations. The film is free-standing and has that mean ε, and the sunlight is AM1.5G. The sphere is far smaller than the wavelength, and a value for a range is a mean over photon energy. The dip is the lowest clear local minimum from 390 to 750 nm, and its place is only rough.", "r²SCAN puts the filled d bands of Cu too high, so any transitions from them begin too low, in a true metal by some tenths of an eV.", "The lowest plasmon is taken as the first energy at which ε₁ rises through zero with an ε₂ under 2, or under 5 if that zero is sharp. The strongest peak of energy loss can lie far higher. Over 8 eV ε₁ often grazes zero, so the plasmon can be many eV wide, and another zero could have counted. Its energy hasn't been tested against measurement."], "caution": "The crystal's structure or ground state is in some doubt; see the notes after the results.", "values": {"unscreened_plasma_energy_of_free_electrons_eV": 3.14, "least_unscreened_plasma_energy_over_polarisations_eV": 2.46, "polarisation_of_plasmon_and_onset": "across c", "lowest_plasmon_eV": 15.09, "interband_onset_eV": null, "reflectance_percent": {"450 nm": 59, "550 nm": 60, "633 nm": 61, "650 nm": 60}, "permittivity_at_633_nm": {"ε1": 0.32, "ε2": 30}, "dip_in_reflectance": {"wavelength_nm": 740, "reflectance_percent": 55}, "interband_ε2": {"0.5 eV": 62, "0.75 eV": 45, "1 eV": 38, "1.25 eV": 34, "1.5 eV": 26, "2 eV": 29, "3 eV": 12, "5 eV": 10}, "colour_CIELAB": {"L*": 82, "a*": 0, "b*": 0, "C*": 1}, "sunlight_absorbed_by_an_opaque_piece_percent": 40, "daylight_through_a_10_nm_film_percent": 17, "width_of_hyperbolic_range_eV": 0.0, "absorption_of_a_small_sphere_in_water_um2_per_um3": {"400 to 700 nm": 14, "700 to 1350 nm": 4.4}, "mean_interband_ε2_from_800_to_2500_nm": 40}, "structure": {"cell": {"a": 3.065, "c": 10.769}, "sites": [["Hf", "2g", 0, 0, 0.3327], ["Ti", "2h", 0.5, 0.5, 0.1493], ["Cu", "1a", 0, 0, 0], ["Cu", "1d", 0.5, 0.5, 0.5]], "relaxed_in": "r²SCAN", "starting_structure": "a calculated one from the Open Quantum Materials Database"}, "ground_state": {"method": "r²SCAN", "program": "dft", "energy_above_hull_meV_per_atom": 24, "magnetic_order": "none"}, "notes_on_the_results": {"notes": ["The free electrons' plasma energy is 3.14 eV (3.4 across c and 2.5 along c). The plasmon is given for light polarised across c, where the crystal conducts best. That polarisation's ε₁ first rises through zero at 0.70 eV, but with an ε₂ of 44 that is too damped to count as a plasmon. The lowest zero that is sharp, or has little loss, is the plasmon at 15.09 eV.", "Up to 8 eV, the mean ε₂ of the transitions between bands has a local peak of 12 at 4.7 eV. For light polarised across c, the ε₂ of the transitions between bands is already over 1 at 0.3 eV, the lowest energy that is looked at, so no onset is given. A clear window, in which it stays under 1 just above the plasmon, is looked for only where the plasmon lies under 5 eV.", "At 633 nm, by axis, ε is 4.4 + 33i across c and −7.9 + 24i along c. Depending on the polarisation, it reflects 60% across c and 63% along c, a contrast of 4 points by the unrounded values.", "Between 0.5 and 5 eV, a small sphere of it in water absorbs with its most prominent peak at 3.36 eV, where its cross-section for each volume is 43 μm² per μm³ and ε is −2.1 + 8.1i for the polarisation that absorbs most. By 5 eV that cross-section has risen further, to 51. The sphere's plasmon needs ε₁ near −3.5 and a small ε₂.", "From 1.30 eV to 2.12 eV, ε₁ is negative for one polarisation and positive for another, and that is the widest of several such stretches. But to count as hyperbolic it has to be larger in size than ε₂ in both, and no such range is 0.05 eV wide. Within that stretch it comes nearest at 1.56 eV, where ε is 7.9 + 23i across c and −7.7 + 28i along c.", "The remaining notes are on the crystal's structure and ground state.", "Another structure of this formula, one from OQMD in space group P4/nmm, lies 13 meV per atom below the crystal."]}, "run_times": {"this_property": ["r²SCAN single point with independent-particle optics (6 atoms, 588 k-points, 147-point k-mesh for the optics, 110 bands, k·p interpolation between the k-points): 1.9 min on 4 vCPUs (Intel Xeon)."]}}